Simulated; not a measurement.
{"property": "how strain changes a hop's barrier", "host": "fluorite-type CoSi2", "formula": "CoSi2", "defect": "Mo on a site of Co paired with a vacancy of Co", "symbol": "Mo_Co–v_Co", "method": "Plane-wave PAW DFT, in a supercell of 96 sites with 5×5×5 k-points, Methfessel–Paxton smearing of 0.2 eV and the defect's own symmetry, at 0 K and without vibrations, dispersion or spin–orbit coupling. The starts are the lowest form and the highest saddle of the lowest path for long-range travel that a search with elastic bands had found in r²SCAN, without strain and with an older build. That path keeps the vacancy within 5.2 Å of the guest. PBEsol relaxed the atoms to 0.005 eV/Å without strain, and to 0.01 at each strain of the series. The saddle, to twice those forces, came from a minimum-mode search on 2×2×2 k-points that tested its curvature and order once but not its ends, and was mostly followed by relaxations across that mode and our own Newton steps along it. r²SCAN and RPBE each moved the atoms again, without strain. Each method has its own lattice and elastic constants, and its cutoff's middle is 390 eV in PBEsol, 570 eV in r²SCAN and 390 eV in RPBE. Each relaxed cell was searched for lower electronic states of that symmetry. A strained one starts from the unstrained structure and magnetic order, so another form may come lower under strain. Dipoles come from the stress less the perfect supercell's, averaged over the defect's own symmetry.", "known_error": "This kind missed its check against measurements. The main methods missed five measured migration volumes, all small and four of them in metals, by 93% of their mean size on average, and one in its sign. PBEsol came within 15% on average of ten activation volumes of diffusion in Cu, Ag, Au and Al, but those are mostly the vacancy's formation. Five interstitials' anisotropies at rest in bcc metals came within 4% on average, though four were measured only as one range. No compound or saddle's anisotropy was checked. The k-mesh suits the barrier and the migration volume, in which its error mostly cancels, but is coarse for each state's own relaxation volume and dipole. ", "definitions": "Strain and stress are positive in tension. The conventional cell's a lies along x and its b in the plane of x and y, and tensors are listed as xx, yy, zz, yz, xz and xy. The elastic dipole is minus the formation energy's slope in the strain, with the atoms' chemical potentials fixed. The relaxation volume is that energy's slope in the pressure, where 1 Å³ is 6.24 meV/GPa. It's the crystal's change of volume at a fixed number of sites. An atom's listed neighbours are only its nearest, and may leave out bonds that are over about a tenth longer. So these volumes and the series leave out the new site that a vacancy's atom may take elsewhere, which its formation volume and enthalpy would include. The barrier is the saddle's energy over the lowest form's, which needn't lie beside it, and leaves out the defect's formation. The migration dipole is the saddle's less the mean over the lowest form's orientations, and a positive migration volume means that pressure raises the barrier. Under biaxial strain the crystal is a film on the named plane with a free face, and under uniaxial stress a bar along the named direction with free sides, both by linear elasticity. Slopes are for the printed orientation under each equivalent plane or direction. The series takes at each sign the one that lowers the energy most, as if the defect could turn, and does so for the form and the saddle separately, so it gives the easiest copy of this hop, which needn't be enough for long-range travel. The barrier's slopes hold only while a strain splits the lowest form's orientations by less than kT.", "notes": [], "host_crystal": {"space_group": "Fm-3m", "a_b_c_Å": {"PBEsol": [5.312, 5.312, 5.312], "r²SCAN": [5.315, 5.315, 5.315], "RPBE": [5.391, 5.391, 5.391]}, "volume_per_atom_Å3": {"PBEsol": 12.49, "r²SCAN": 12.51, "RPBE": 13.05}, "bulk_modulus_GPa": {"PBEsol": 194, "r²SCAN": 197, "RPBE": 171}, "elastic_constants_in_PBEsol_GPa": {"C11": 263, "C12": 160, "C44": 96}}, "lowest_form": {"structure_in_PBEsol": {"point_group_within_0.04_Å": "m", "in_words": "One Mo lies between the sites, with 8 Si at 2.40 to 2.53 Å and 2 Co at 2.65 Å. A site of Co, which in the perfect crystal has 8 neighbours at a mean 2.30 Å, is empty, with 8 Si at 2.22 to 2.42 Å from its middle. A site of Co, which in the perfect crystal has 8 neighbours at a mean 2.30 Å, is empty, with 1 Si at 1.99 Å and 7 Si at 2.24 to 2.29 Å from its middle. The host's other largest moves are Si by 0.31 Å.", "nearest_atoms_Å": ["Mo 0.87 -0.87 -1.70", "Si -0.61 0.61 -0.29", "Si -0.42 0.42 2.07", "Si -3.05 3.05 2.15", "Si -3.09 0.46 2.17", "Si -0.46 3.09 2.17", "Si 2.19 -2.19 2.18", "Si 2.22 0.41 2.18", "Si -0.41 -2.22 2.18", "Si -0.46 3.11 -0.46", "Si -3.08 3.08 -0.47", "Si -3.11 0.46 -0.46", "Si -0.53 -2.33 -0.42", "Si 2.33 0.53 -0.42", "Si 2.33 -2.33 -0.45", "Si -0.53 0.53 -3.19", "Si 2.29 0.54 -3.19", "Si -0.54 -2.29 -3.19", "Si 2.30 -2.30 -3.20", "Co -1.78 -0.86 -1.76"]}, "Bader_charges_and_volumes_in_PBEsol": "Mo +0.02 e and 13.5 Å³; the perfect host's Co -1.17 e and 13.5 Å³; the perfect host's Si +0.58 e and 12.0 Å³", "elastic_dipole_eV": {"PBEsol": [7.7, 7.7, 3.1, -0.6, 0.6, -0.2], "r²SCAN": [9.3, 9.3, 4.4, -0.4, 0.4, -0.2], "RPBE": [6.9, 6.9, 2.6, -0.5, 0.5, -0.3]}, "relaxation_volume_Å3": {"PBEsol": 5.1, "r²SCAN": 6.2, "RPBE": 5.1}}, "saddle": {"structure_in_PBEsol": {"point_group_within_0.04_Å": "1", "in_words": "One Mo lies between the sites, with 8 Si at 2.39 to 2.57 Å. One Co lies between the sites, with 4 Si at 2.12 to 2.19 Å. A site of Co, which in the perfect crystal has 8 neighbours at a mean 2.30 Å, is empty, with 8 Si at 2.18 to 2.42 Å from its middle. A site of Co, which in the perfect crystal has 8 neighbours at a mean 2.30 Å, is empty, with 1 Si at 1.95 Å and 7 Si at 2.17 to 2.32 Å from its middle. A site of Co, which in the perfect crystal has 8 neighbours at a mean 2.30 Å, is empty, with 8 Si at 2.31 to 2.79 Å from its middle. The host's other largest moves are Si by 0.49 Å and Si by 0.44 Å.", "nearest_atoms_Å": ["Co -1.01 -0.62 0.14", "Mo 1.46 -0.49 -1.30", "Si 0.28 1.15 0.23", "Si -2.55 -2.06 -0.06", "Si -2.39 1.04 -0.01", "Si 0.58 -2.12 0.22", "Si -2.34 3.41 2.58", "Si 2.89 -1.83 2.60", "Si 2.93 0.79 2.60", "Si 0.32 0.84 2.58", "Si -2.35 0.86 2.65", "Si 0.28 3.47 2.62", "Si -2.39 0.81 -2.71", "Si -2.40 -1.85 -2.68", "Si -2.36 3.49 -0.05", "Si 0.27 3.54 -0.05", "Si 0.32 -1.85 2.68", "Si 3.00 0.91 0.02", "Si 0.25 0.94 -2.79", "Si 0.28 -1.98 -2.78"]}, "change_in_the_cell's_moment_μB": {"PBEsol": 0.0, "r²SCAN": 1.0, "RPBE": 0.0}, "guest's_moment_μB": {"PBEsol": 0.0, "r²SCAN": 0.0, "RPBE": 0.0}, "Bader_charges_and_volumes_in_PBEsol": "Mo +0.06 e and 13.9 Å³; Co -0.67 e and 13.8 Å³", "elastic_dipole_eV": {"PBEsol": [7.3, 18.8, 10.7, -0.2, 3.9, 0.2], "r²SCAN": [9.6, 22.4, 12.9, -0.5, 3.7, 0.1], "RPBE": [6.8, 17.0, 10.2, -0.1, 3.7, 0.1]}, "relaxation_volume_Å3": {"PBEsol": 10.1, "r²SCAN": 12.2, "RPBE": 10.6}}, "hop": {"largest_moves_between_its_ends": "Co by (0.0, 0.0, 2.6) Å", "barrier_eV": {"PBEsol": 2.57, "r²SCAN": 2.6, "RPBE": 2.35}, "migration_dipole_eV": {"PBEsol": [1.1, 12.6, 4.5, -0.2, 3.9, 0.2], "r²SCAN": [2.0, 14.8, 5.3, -0.5, 3.7, 0.1], "RPBE": [1.3, 11.6, 4.8, -0.1, 3.7, 0.1]}, "migration_volume_Å3": {"PBEsol": 5.0, "r²SCAN": 6.0, "RPBE": 5.5}, "slopes_of_the_barrier": {"meV_per_%_of_biaxial_strain": {"(0 0 1)": {"PBEsol": -82, "r²SCAN": -104, "RPBE": -70}, "(0 1 0)": {"PBEsol": 98, "r²SCAN": 105, "RPBE": 84}, "(1 0 0)": {"PBEsol": -157, "r²SCAN": -177, "RPBE": -147}}, "meV_per_%_of_strain_under_uniaxial_stress": {"[1 0 0]": {"PBEsol": 53, "r²SCAN": 55, "RPBE": 50}, "[0 1 0]": {"PBEsol": -104, "r²SCAN": -120, "RPBE": -93}, "[0 0 1]": {"PBEsol": 7, "r²SCAN": 10, "RPBE": 2}}}, "classical_rates_with_an_assumed_prefactor_of_1e13_per_s": {"at_400_°C": {"log10_of_hops_per_s": {"PBEsol": -6.2, "r²SCAN": -6.5, "RPBE": -4.6}, "factor_at_1_GPa_of_pressure": {"PBEsol": 0.59, "r²SCAN": 0.53, "RPBE": 0.55}, "range_of_the_methods_in_decades": 1.9}}}, "agreement_of_the_methods": "Each of the defect's volumes and slopes has 3 methods. Of the 9 that aren't close to zero, they agree on every sign, and their range is a median 18% of the largest size.", "series_in_PBEsol": {"hydrostatic_pressure": {"volume_change_%": [-1.5, 0.0, 1.5], "pressure_GPa": [3.02, 0.0, -2.81], "lowest_form": {"mean_distance_from_Mo_to_its_8_nearest_Si_Å": [2.453, 2.465, 2.476], "mean_distance_from_an_empty_site_of_Co_to_its_neighbours_Å": [2.268, 2.287, 2.306]}, "saddle": {"mean_distance_from_Mo_to_its_8_nearest_Si_Å": [2.465, 2.476, 2.487], "mean_distance_from_an_empty_site_of_Co_to_its_neighbours_less_any_that_has_left_its_site_Å": [2.327, 2.344, 2.361]}, "barrier_eV": [2.657, 2.567, 2.476]}, "biaxial_strain_on_(0 0 1)_unless_another_is_named": {"strain_%": [-2.0, -1.0, 0.0, 1.0, 2.0], "stress_GPa": [-4.57, -2.27, 0.0, 2.28, 4.63], "volume_change_per_unit_strain": 0.78, "lowest_form": {"plane": ["(0 1 0)", "(0 1 0)", null, "(0 0 1)", "(0 0 1)"], "mean_distance_from_Mo_to_its_8_nearest_Si_Å": [2.459, 2.461, 2.465, 2.475, 2.488], "mean_distance_from_an_empty_site_of_Co_to_its_neighbours_Å": [2.274, 2.28, 2.287, 2.302, 2.321]}, "saddle": {"plane": ["(0 1 0)", "(0 1 0)", null, "(1 0 0)", "(1 0 0)"], "mean_distance_from_Mo_to_its_8_nearest_Si_Å": [2.473, 2.474, 2.476, 2.487, 2.499], "mean_distance_from_an_empty_site_of_Co_to_its_neighbours_less_any_that_has_left_its_site_Å": [2.331, 2.337, 2.344, 2.355, 2.367]}, "barrier_eV": [2.46, 2.509, 2.567, 2.489, 2.432]}, "uniaxial_stress_along_[1 0 0]_unless_another_is_named": {"strain_%": [-1.0, 0.0, 1.0], "stress_GPa": [-1.47, 0.0, 1.36], "volume_change_per_unit_strain": 0.24, "lowest_form": {"direction": ["[0 0 1]", null, "[1 0 0]"], "mean_distance_from_Mo_to_its_8_nearest_Si_Å": [2.465, 2.465, 2.468], "mean_distance_from_an_empty_site_of_Co_to_its_neighbours_Å": [2.287, 2.287, 2.291]}, "saddle": {"direction": ["[1 0 0]", null, "[0 1 0]"], "mean_distance_from_Mo_to_its_8_nearest_Si_Å": [2.477, 2.476, 2.48], "mean_distance_from_an_empty_site_of_Co_to_its_neighbours_less_any_that_has_left_its_site_Å": [2.342, 2.344, 2.348]}, "barrier_eV": [2.56, 2.567, 2.488]}}, "run_times": ["PBEsol relaxation and search for lower states of the perfect supercell, in the DFT code (96 atoms): 67 s on 16 vCPUs (AMD EPYC).", "PBEsol relaxation and search for lower states, in the DFT code (95 atoms): 1,808 s on 16 vCPUs (Intel Xeon).", "PBEsol relaxations and searches for lower states under strain of the perfect supercell, in the DFT code, 7 runs (96 atoms): 113 to 405 s each on 16 vCPUs (AMD EPYC).", "PBEsol relaxations and searches for lower states under strain, in the DFT code (95 atoms): 1,171 s on 16 vCPUs (Intel Xeon).", "PBEsol relaxations and searches for lower states under strain, in the DFT code, in which at least one calculation stopped for want of memory, 2 runs (95 atoms): 433 to 797 s each on 16 vCPUs (Intel Xeon).", "PBEsol relaxations and searches for lower states under strain, in the DFT code, 2 runs (95 atoms): 1,022 to 1,499 s each on 32 vCPUs (AMD EPYC, Intel Xeon).", "PBEsol saddle search, in the DFT code (95 atoms): 186 s on 16 vCPUs (AMD EPYC).", "PBEsol saddle search and search for lower states, in the DFT code, in which at least one calculation stopped for want of memory (95 atoms): 639 s on 16 vCPUs (Intel Xeon).", "PBEsol saddle search and search for lower states, in the DFT code (95 atoms): 654 s on 32 vCPUs (Intel Xeon).", "PBEsol saddle searches and searches for lower states under strain, in the DFT code, in which at least one calculation stopped for want of memory, 3 runs (95 atoms): 339 to 510 s each on 16 vCPUs (AMD EPYC, Intel Xeon).", "PBEsol saddle searches and searches for lower states under strain, in the DFT code, 3 runs (95 atoms): 865 to 2,053 s each on 32 vCPUs (AMD EPYC, Intel Xeon).", "r²SCAN relaxation and search for lower states of the perfect supercell, in the DFT code (96 atoms): 124 s on 16 vCPUs (AMD EPYC).", "r²SCAN relaxation and search for lower states, in the DFT code, in which at least one calculation stopped for want of memory (95 atoms): 1,083 s on 16 vCPUs (Intel Xeon).", "r²SCAN relaxation and search for lower states, in the DFT code (95 atoms): 699 s on 32 vCPUs (AMD EPYC).", "r²SCAN saddle search and search for lower states, in the DFT code, in which at least one calculation stopped for want of memory (95 atoms): 534 s on 16 vCPUs (AMD EPYC).", "r²SCAN saddle search and search for lower states, in the DFT code, in which at least one calculation stopped for want of memory (95 atoms): 2,500 s on 32 vCPUs (AMD EPYC).", "r²SCAN saddle search and search for lower states, in the DFT code (95 atoms): 18,451 s on 32 vCPUs (Intel Xeon).", "RPBE relaxation and search for lower states of the perfect supercell, in the DFT code (96 atoms): 47 s on 16 vCPUs (AMD EPYC).", "RPBE relaxation and search for lower states, in the DFT code (95 atoms): 468 s on 16 vCPUs (AMD EPYC).", "RPBE saddle search and search for lower states, in the DFT code, in which at least one calculation stopped for want of memory (95 atoms): 532 s on 16 vCPUs (Intel Xeon).", "RPBE saddle search and search for lower states, in the DFT code (95 atoms): 1,271 s on 32 vCPUs (Intel Xeon)."]}